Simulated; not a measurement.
{"series": "dissociative adsorption, as the crystal changes (reaction: H₂O(g) → OH* + H*; face: (000-1)-2×2 with metal adatoms; cover of the other sites: none; site: an adatom and the nearest rest atom)", "what_changes": "the crystal", "about": "These values are gathered from the members' own records, and the series may have further members that aren't given here. A pair of members is compared in the methods that have both. The methods disagree on it if two put it in opposite orders, each by more than any stated margin, and it's otherwise too close to tell if one is within that margin. Signs are counted likewise. A percentage is null where the mean size is within the margin. Agreement between methods doesn't show that they're right.", "quantities": [{"quantity": "the largest rise on the whole way from the reactants to the products, any desorption included, in eV", "methods_and_checks": ["Plane-wave PAW DFT on slabs in the DFT code, with no zero-point terms. A learned potential proposed the structures, r²SCAN+rVV10 converged them, and any other method is a single point on those. This sort of step missed our check against measurements. Against 3 measured activation energies of hydrides' and HCl's sticking on Si(001) and Ge(001), with zero-point terms added and the lowest of our mechanisms for each, r²SCAN+rVV10 was off by 0.33 eV on average (98% of their mean size), and too low in each. On the same structures the error was 0.26 eV (77%) in HSE06-D3(BJ), 0.21 eV (62%) in rev-vdW-DF2, 0.19 eV (57%) in RPBE. An apparent activation energy of sticking is only a rough measure of the saddle's energy from the gas. RPBE has no dispersion term, so can put a state that dispersion binds, as it does a large adsorbed molecule, far too high. The methods' agreement is therefore also counted without it."], "members": [{"member": "AlN, at an adatom and the nearest rest atom (bare Al and bare N)", "r²SCAN+rVV10": 0.05, "HSE06-D3(BJ)": 0.06, "rev-vdW-DF2": 0.0, "RPBE": 0.05, "ωB97M-V": 0.1}, {"member": "GaN, at an adatom and the nearest rest atom (bare Ga and bare N)", "note": "No saddle was found.", "r²SCAN+rVV10": 0.0}, {"member": "InN, at an adatom and the nearest rest atom (bare In and bare N)", "note": "No saddle was found.", "r²SCAN+rVV10": 0.0}]}, {"quantity": "the reaction energy, in eV", "methods_and_checks": ["Plane-wave PAW DFT on slabs in the DFT code, with no zero-point terms. A learned potential proposed the structures, r²SCAN+rVV10 converged them, and any other method is a single point on those. This sort of step missed our check against measurements. Against 3 measured activation energies of hydrides' and HCl's sticking on Si(001) and Ge(001), with zero-point terms added and the lowest of our mechanisms for each, r²SCAN+rVV10 was off by 0.33 eV on average (98% of their mean size), and too low in each. On the same structures the error was 0.26 eV (77%) in HSE06-D3(BJ), 0.21 eV (62%) in rev-vdW-DF2, 0.19 eV (57%) in RPBE. An apparent activation energy of sticking is only a rough measure of the saddle's energy from the gas. RPBE has no dispersion term, so can put a state that dispersion binds, as it does a large adsorbed molecule, far too high. The methods' agreement is therefore also counted without it."], "members": [{"member": "AlN, at an adatom and the nearest rest atom (bare Al and bare N)", "r²SCAN+rVV10": -3.79, "HSE06-D3(BJ)": -3.81, "rev-vdW-DF2": -3.54, "RPBE": -3.33, "ωB97M-V": -3.85}, {"member": "GaN, at an adatom and the nearest rest atom (bare Ga and bare N)", "r²SCAN+rVV10": -3.12, "HSE06-D3(BJ)": -3.24, "rev-vdW-DF2": -2.84, "RPBE": -2.65}, {"member": "InN, at an adatom and the nearest rest atom (bare In and bare N)", "r²SCAN+rVV10": -2.72, "HSE06-D3(BJ)": -2.88, "rev-vdW-DF2": -2.41, "RPBE": -2.29}], "agreement": {"margin": 0.03, "all methods but RPBE": {"on_each_member's_sign": {"agree": 3, "disagree": 0}, "on_each_pair's_order": {"agree": 3, "disagree": 0}}, "all methods": {"on_each_member's_sign": {"agree": 3, "disagree": 0}, "on_each_pair's_order": {"agree": 3, "disagree": 0}}, "HSE06-D3(BJ) against r²SCAN+rVV10": {"on_each_member's_sign": {"agree": 3, "disagree": 0}, "on_each_pair's_order": {"agree": 3, "disagree": 0}, "mean_difference": -0.1, "mean_absolute_difference_as_percent_of_the_mean_size": 3.1, "mean_absolute_difference_in_changes_between_members_as_percent_of_their_mean_size": 13.1}, "rev-vdW-DF2 against r²SCAN+rVV10": {"on_each_member's_sign": {"agree": 3, "disagree": 0}, "on_each_pair's_order": {"agree": 3, "disagree": 0}, "mean_difference": 0.28, "mean_absolute_difference_as_percent_of_the_mean_size": 8.7, "mean_absolute_difference_in_changes_between_members_as_percent_of_their_mean_size": 5.6}, "RPBE against r²SCAN+rVV10": {"on_each_member's_sign": {"agree": 3, "disagree": 0}, "on_each_pair's_order": {"agree": 3, "disagree": 0}, "mean_difference": 0.453, "mean_absolute_difference_as_percent_of_the_mean_size": 14.1, "mean_absolute_difference_in_changes_between_members_as_percent_of_their_mean_size": 3.7}}}]}